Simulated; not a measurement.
{"formula": "Rb2SrCeO4", "space_group": "P2/m", "property": "spin–orbit splittings at the band edges", "method": {"name": "r²SCAN with spin–orbit coupling", "program": "dft", "known_error": "In our tests on 11 semiconductors with no atom heavier than tellurium, r²SCAN's split-off energies were typically 5% under the measured ones (in Carrier and Wei, arXiv:cond-mat/0403409), while its gaps are usually too narrow, and its spin splittings have had only one test against measurement (Sakano et al., arXiv:1205.3005)."}, "notes": ["The bands, and so the gap, were made self-consistent with spin–orbit coupling, with no atom moved.", "The crystal has an inversion, which with time reversal keeps every level twofold, so no band's spins are split.", "Coordinates of k are in the reciprocal axes of the conventional cell.", "The remaining notes are on the crystal's structure and ground state.", "The gap in r²SCAN is typically 20 to 30% too narrow, by our tests."], "structure": {"cell": {"a": 6.315, "b": 3.662, "c": 6.833, "beta": 108.12}, "sites": [["Rb", "1a", 0, 0, 0], ["Rb", "1e", 0.5, 0.5, 0], ["Sr", "1f", 0, 0.5, 0.5], ["Ce", "1g", 0.5, 0, 0.5], ["O", "2m", 0.2646, 0, 0.6787], ["O", "2n", 0.2931, 0.5, 0.3172]], "relaxed_in": "r²SCAN", "starting_structure": "a calculated one from the Alexandria database"}, "values": {"r²SCAN_gap_without_the_coupling_eV": 2.42, "r²SCAN_gap_with_the_coupling_eV": 2.34, "valence_top_at": "Γ", "conduction_bottom_at": "zone-boundary point k = (0.5, 0, −0.5)", "valence_spin_splitting_meV": 0, "valence_spin_splitting_coefficient_α_eV_Å": 0, "conduction_spin_splitting_meV": 0, "conduction_spin_splitting_coefficient_α_eV_Å": 0}, "ground_state": {"method": "r²SCAN", "program": "dft", "energy_above_hull_meV_per_atom": 0, "magnetic_order": "none"}, "notes_on_the_results": {"notes": ["Without the coupling, neither edge is a threefold level that lies clear of the other bands, so no split-off energy is given."]}, "run_times": {"this_property": ["r²SCAN+SOC single point with band energies (8 atoms, 60 k-points, with a search for the band edges over many further k-points): 8 s on 16 vCPUs (Intel Xeon)."]}}